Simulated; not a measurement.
{"formula": "K2Hg(SeO3)2", "space_group": "R-3m", "property": "refractive index and optical absorption", "method": {"name": "r²SCAN by independent particles, moved to HSE06's gap, without excitons, local fields, phonons or spin–orbit coupling", "program": "dft", "known_error": "In our tests on 54 crystals with direct gaps over 1.2 eV, it missed the refractive index measured below the gap by 3% on average, while Abbe numbers were about a quarter too high, and absorption near the edge was often only half the measured."}, "notes": ["Local fields, which are strong in a molecule or a molecular ion, would lower the index most along its bonds, and can halve the birefringence. If p, d or f levels of Hg form a band edge, spin–orbit coupling mixes them, which can brighten a weak or forbidden transition, though not one that parity forbids, and can shrink the spread between polarisations.", "The onsets share the error of HSE06's gap. In our tests on 150 semiconductors to which it gave 1 to 4 eV, HSE06 missed the measured gap by 0.3 eV on average, and was up to about 1 eV too narrow in ionic ones.", "The remaining notes are on the crystal's structure and ground state.", "The gap in r²SCAN is typically 20 to 30% too narrow, by our tests."], "values": {"refractive_index_at_long_wavelengths": 1.83, "electronic_permittivity": 3.34, "refractive_index_at_589_nm": 1.86, "refractive_index_at_589_nm_by_polarisation": {"across c": 1.91, "along c": 1.77}, "birefringence_at_long_wavelengths": 0.134, "birefringence_at_589_nm": 0.146, "abbe_number": 31, "onset_of_direct_absorption_at_1_per_μm_eV": 4.25, "onset_above_band_gap_eV": 0.6, "onset_of_direct_absorption_at_10_per_μm_eV": 5.0, "direct_absorption_at_589_nm_per_μm": 0, "efficiency_of_an_ideal_solar_cell_0.5_μm_thick_by_direct_absorption_percent": 0.0}, "structure": {"cell": {"a": 5.727, "c": 19.205}, "sites": [["K", "6c", 0, 0, 0.1968], ["Hg", "3a", 0, 0, 0], ["Se", "6c", 0, 0, 0.3797], ["O", "18h", 0.155, 0.845, 0.5826]], "relaxed_in": "r²SCAN", "starting_structure": "a calculated one, made by putting other elements into a structure from the Materials Project or the Crystallography Open Database and relaxing it with the learned potential PET-OMat"}, "ground_state": {"method": "r²SCAN", "program": "dft", "energy_above_hull_meV_per_atom": 19, "magnetic_order": "none"}, "notes_on_the_results": {"notes": ["Every transition is moved up by 1.12 eV, which makes the least direct gap 3.79 eV, as in HSE06. The band gap in HSE06 is 3.66 eV, and without phonons nothing is absorbed between the two.", "The transition across r²SCAN's least direct gap, at Γ, is forbidden or nearly so: its Kane energy 2|p|²/m is under 0.01 eV. The first transition at that point whose mean Kane energy is 1 eV or more lies 1.16 eV higher.", "Direct absorption that is under 1 per μm, but can still matter in a thick piece, begins at the least direct gap of 3.79 eV.", "Some polarisation reaches 1 per μm at 4.22 eV, and at 4.33 eV all of them do, a spread of 0.11 eV. By axis, it is first reached at 4.33 eV across c and 4.22 eV along c.", "Up to 11 eV, the mean ε₂, smoothed by 0.1 eV, has peaks of 2.3 at 5.8 eV, 4.0 at 6.8 eV and 3.7 at 8.6 eV."]}, "run_times": {"this_property": ["HSE06 single point with band energies (11 atoms, 4×4×4 k-mesh, bands at 1 k-point): 8 s on 16 vCPUs (AMD EPYC).", "r²SCAN single point with independent-particle optics (11 atoms, 108 k-points, 91 bands, k·p interpolation between the k-points): 53 s on 4 vCPUs (Intel Xeon).", "r²SCAN single point with independent-particle optics (11 atoms, 108 k-points, 1 k-point for the optics, 19 empty bands): 11 s on 4 vCPUs (Intel Xeon).", "Together these used 6.4 vCPU-minutes."]}}